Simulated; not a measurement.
{"material": "amorphous Al₀.₈Pr₀.₂O₁.₅ on Si", "family": "amorphous insulators on silicon, germanium and other cubic channels", "design": {"channel": "Si", "host": "Al", "guest": "Pr", "share": 0.2, "nitrogen": 0}, "what": "one cell of amorphous Al₀.₈Pr₀.₂O₁.₅", "formula": "Al37Pr9O69", "method": "Quenched from the melt with the learned potential PET-MAD, which also gave the vibrations, and relaxed with its cell in r²SCAN (our DFT code). The gap with vibrations is from one snapshot, so its difference from the gap at rest is noisy. A gap is at Γ. It passes over one filled level for every 20 anions, and up to as many empty ones that are spread over fewer than ten atoms. Our DFT code is version 0.2.0, and VASP is version 6.6.1, in our patched build r10. PET-MAD gives forces in two ways, as the gradient of its energy and by a quicker direct prediction, which needn't agree with it. This cell was quenched with the gradient, and the glasses in the method's own check against measurements with the direct forces. The optical permittivity is from r²SCAN in VASP.", "check_against_measurements": {"summary": "This method failed its check, against internal photoemission from one group on 12 channels and photoemission from seven groups on silicon. Between channels, a change in the insulator's conduction edge over the channel's valence edge was 0.68 eV off (root mean square), where 0.5 was allowed and predicting no change gives 0.70. A change of insulator was 0.69 eV off for electrons, against 0.64, and 0.87 for holes, against 0.92. Without silica, both were about twice as far off as predicting no change. Against internal photoemission, the conduction edges of insulators other than silica lay 0.5 eV too low on silicon, on average, and 0.5 eV too high on germanium. Barriers for holes were 0.7 eV too high on average, and Al₂O₃'s and HfO₂'s on silicon 0.9 to 2.3 eV too high. Nine of the alloy channels weren't compared, SiGe among them. The channel's gap, which the barrier for electrons subtracts, is unchecked, as are the density, the permittivity and the bonds.", "properties": {}}, "known_limit": "Where our DFT code holds a lanthanide's 4f shell in the core, it uses pslibrary's PAW files with an added f projector. That projector was set by agreement with VASP, so a repeat in VASP isn't wholly independent.", "caveats": ["The learned potential treated Pr as La. DFT has Pr with its 4f shell in the core, so the edges leave out any 4f levels.", "By our own rule, a cell is partly crystallised if its cations' strongest Bragg peak is over half a perfect crystal's. Glassy ones have 0.15 to 0.4 of it, and some lie between.", "The hybrid's gaps of these glasses can miss those of real films by about 2 eV either way. Silica's is 9.9 eV against a measured 8.9 (Afanas'ev and Stesmans, 2000)."], "quench_ps": 14.1, "partly_crystallised": false, "density_g_cm3": 3.679, "optical_permittivity_zz": 2.846, "gap_ev": {"r2scan": 4.248, "hse06": 5.278, "dielectric_dependent_pbe0": 6.984, "dielectric_dependent_pbe0_with_vibrations": 6.875}, "cations": {"Al": {"anions_around": 4.432, "median_bond_angstrom": 1.796}, "Pr": {"anions_around": 6.889, "median_bond_angstrom": 2.491}}, "largest_force_left_ev_angstrom": 0.032, "structure_from_learned_potential": {"lattice_angstrom": [[11.618, 0.0, 0.0], [0.0, 11.618, 0.0], [0.0, 0.0, 11.618]], "sites_fractional": [["Pr", 0.6459, 0.0863, 0.4834], ["Al", 0.5574, 0.0852, 0.9268], ["Al", 0.1736, 0.2605, 0.1788], ["Al", 0.1598, 0.3906, 0.3817], ["Al", 0.4033, 0.9311, 0.4942], ["O", 0.5376, 0.9421, 0.5612], ["O", 0.1157, 0.8941, 0.7833], ["O", 0.2958, 0.7124, 0.8608], ["Al", 0.7475, 0.2055, 0.9658], ["Pr", 0.019, 0.9573, 0.1916], ["O", 0.2283, 0.6399, 0.6533], ["O", 0.0989, 0.4183, 0.5193], ["Al", 0.254, 0.7849, 0.1618], ["O", 0.3379, 0.4082, 0.6324], ["O", 0.1132, 0.681, 0.2093], ["O", 0.0383, 0.2049, 0.1123], ["O", 0.0576, 0.6759, 0.5091], ["O", 0.6388, 0.1864, 0.8447], ["O", 0.2367, 0.3945, 0.2343], ["Al", 0.141, 0.919, 0.9296], ["O", 0.0258, 0.9994, 0.9944], ["Al", 0.0855, 0.6605, 0.037], ["Al", 0.5016, 0.4206, 0.1679], ["Al", 0.3231, 0.9958, 0.2894], ["O", 0.9441, 0.7819, 0.3165], ["O", 0.7707, 0.3353, 0.7267], ["Pr", 0.7701, 0.5495, 0.9831], ["O", 0.8257, 0.3549, 0.2744], ["O", 0.4216, 0.4654, 0.0556], ["Al", 0.8897, 0.6829, 0.2085], ["O", 0.8579, 0.4482, 0.5259], ["Al", 0.9896, 0.544, 0.8092], ["Al", 0.5216, 0.1525, 0.2432], ["O", 0.2569, 0.0153, 0.9639], ["O", 0.8871, 0.1941, 0.9067], ["O", 0.1024, 0.4948, 0.7245], ["O", 0.8396, 0.185, 0.5191], ["Al", 0.8591, 0.3122, 0.5974], ["O", 0.3003, 0.0338, 0.4453], ["Al", 0.8974, 0.3157, 0.8168], ["O", 0.9334, 0.9433, 0.4982], ["Al", 0.0545, 0.6524, 0.3567], ["O", 0.4158, 0.6295, 0.4803], ["Al", 0.1214, 0.5529, 0.5806], ["Al", 0.7184, 0.3333, 0.1607], ["O", 0.9318, 0.1052, 0.3124], ["O", 0.4632, 0.474, 0.3042], ["O", 0.4277, 0.1382, 0.9764], ["O", 0.1296, 0.1883, 0.8685], ["Al", 0.7551, 0.0647, 0.157], ["Al", 0.9493, 0.0923, 0.464], ["O", 0.6474, 0.4807, 0.1585], ["O", 0.674, 0.0852, 0.0275], ["O", 0.6241, 0.616, 0.8784], ["O", 0.5499, 0.6906, 0.3022], ["O", 0.4256, 0.0495, 0.1818], ["Al", 0.9378, 0.24, 0.2354], ["Pr", 0.1678, 0.2814, 0.6627], ["O", 0.7416, 0.687, 0.1811], ["O", 0.9354, 0.6545, 0.0678], ["O", 0.5347, 0.4149, 0.7694], ["O", 0.9266, 0.4386, 0.8959], ["O", 0.4403, 0.8994, 0.3493], ["O", 0.7123, 0.8725, 0.3967], ["O", 0.8776, 0.6017, 0.735], ["Pr", 0.1184, 0.8626, 0.6068], ["O", 0.5109, 0.9409, 0.9384], ["O", 0.4771, 0.6709, 0.703], ["Al", 0.814, 0.5829, 0.6031], ["Al", 0.0242, 0.1485, 0.9669], ["Al", 0.2837, 0.4326, 0.0105], ["O", 0.3255, 0.6556, 0.2212], ["O", 0.2132, 0.8978, 0.2535], ["O", 0.7062, 0.5394, 0.3872], ["O", 0.5696, 0.282, 0.1803], ["O", 0.8193, 0.9335, 0.161], ["O", 0.586, 0.2457, 0.5988], ["Al", 0.8376, 0.4699, 0.3747], ["Al", 0.6253, 0.292, 0.7348], ["Al", 0.3608, 0.6898, 0.6077], ["Al", 0.2795, 0.1766, 0.9244], ["O", 0.6659, 0.5689, 0.6257], ["O", 0.1724, 0.5474, 0.3652], ["O", 0.2605, 0.2855, 0.447], ["Pr", 0.4585, 0.7394, 0.923], ["O", 0.0603, 0.3018, 0.3046], ["O", 0.9739, 0.2893, 0.6919], ["O", 0.8143, 0.7149, 0.5262], ["O", 0.2499, 0.2841, 0.0399], ["O", 0.4955, 0.1838, 0.3868], ["O", 0.1827, 0.5373, 0.0633], ["O", 0.3225, 0.8329, 0.5739], ["Al", 0.3827, 0.3865, 0.7728], ["Al", 0.2066, 0.1496, 0.4136], ["Al", 0.4201, 0.6178, 0.3313], ["Al", 0.2119, 0.5988, 0.807], ["O", 0.1505, 0.8043, 0.0385], ["O", 0.091, 0.1234, 0.5087], ["O", 0.3815, 0.8439, 0.0936], ["O", 0.3362, 0.2478, 0.7992], ["O", 0.9329, 0.5666, 0.3062], ["O", 0.6485, 0.0697, 0.2641], ["O", 0.7287, 0.3502, 0.0059], ["Al", 0.8542, 0.83, 0.435], ["Al", 0.2117, 0.5487, 0.2148], ["O", 0.0801, 0.636, 0.8851], ["O", 0.2939, 0.4744, 0.8611], ["Al", 0.391, 0.9907, 0.0342], ["Pr", 0.4539, 0.3581, 0.4827], ["Al", 0.5785, 0.5637, 0.7449], ["Al", 0.6558, 0.5919, 0.261], ["Pr", 0.5999, 0.868, 0.2211], ["Pr", 0.6092, 0.7372, 0.5141], ["O", 0.8124, 0.2024, 0.1373], ["O", 0.2185, 0.1307, 0.2615]]}, "structure_after_r2scan": {"lattice_angstrom": [[11.873, 0.362, -0.259], [0.362, 11.168, -0.084], [-0.259, -0.084, 11.491]], "sites_fractional": [["Pr", 0.6435, 0.079, 0.4793], ["Al", 0.573, 0.0641, 0.9306], ["Al", 0.1812, 0.2626, 0.1633], ["Al", 0.1166, 0.3986, 0.3883], ["Al", 0.4025, 0.9443, 0.5031], ["O", 0.5373, 0.9445, 0.573], ["O", 0.1108, 0.9091, 0.7696], ["O", 0.2662, 0.7581, 0.8716], ["Al", 0.7587, 0.1879, 0.9642], ["Pr", 0.0601, 0.9693, 0.1757], ["O", 0.2215, 0.6637, 0.6515], ["O", 0.0739, 0.4259, 0.5327], ["Al", 0.2726, 0.7865, 0.1673], ["O", 0.3199, 0.4302, 0.6318], ["O", 0.0993, 0.678, 0.2255], ["O", 0.0452, 0.2078, 0.1103], ["O", 0.0417, 0.6911, 0.5081], ["O", 0.6433, 0.1678, 0.8441], ["O", 0.191, 0.3946, 0.2461], ["Al", 0.1684, 0.8954, 0.9124], ["O", 0.0527, 0.9941, 0.9844], ["Al", 0.0802, 0.6654, 0.0548], ["Al", 0.5135, 0.4273, 0.1652], ["Al", 0.3364, 0.0141, 0.2941], ["O", 0.9096, 0.748, 0.3181], ["O", 0.7626, 0.3241, 0.7277], ["Pr", 0.7837, 0.5526, 0.9697], ["O", 0.828, 0.3509, 0.2688], ["O", 0.4264, 0.489, 0.0576], ["Al", 0.8591, 0.761, 0.1706], ["O", 0.8391, 0.4422, 0.5319], ["Al", 0.9949, 0.5426, 0.8165], ["Al", 0.5365, 0.1546, 0.2293], ["O", 0.2692, 0.0107, 0.9578], ["O", 0.8935, 0.1801, 0.9008], ["O", 0.1078, 0.5145, 0.7267], ["O", 0.8294, 0.1768, 0.5076], ["Al", 0.8477, 0.3015, 0.5982], ["O", 0.3044, 0.0557, 0.4456], ["Al", 0.894, 0.3105, 0.8177], ["O", 0.9191, 0.9329, 0.4934], ["Al", 0.0324, 0.6479, 0.3578], ["O", 0.4275, 0.6243, 0.4859], ["Al", 0.1298, 0.5643, 0.5685], ["Al", 0.726, 0.3336, 0.1474], ["O", 0.913, 0.0873, 0.2924], ["O", 0.4612, 0.4561, 0.3042], ["O", 0.4392, 0.1283, 0.9633], ["O", 0.1377, 0.1989, 0.871], ["Al", 0.7835, 0.0509, 0.1707], ["Al", 0.9377, 0.0788, 0.4492], ["O", 0.6517, 0.4853, 0.1548], ["O", 0.6934, 0.0629, 0.0288], ["O", 0.6203, 0.6124, 0.8799], ["O", 0.5483, 0.6821, 0.2955], ["O", 0.4357, 0.05, 0.1764], ["Al", 0.9391, 0.234, 0.2327], ["Pr", 0.1595, 0.2939, 0.6674], ["O", 0.7198, 0.7126, 0.1493], ["O", 0.9291, 0.6697, 0.068], ["O", 0.5278, 0.4114, 0.7689], ["O", 0.9458, 0.4277, 0.9018], ["O", 0.4502, 0.9096, 0.3591], ["O", 0.7052, 0.8659, 0.3921], ["O", 0.8608, 0.5857, 0.7599], ["Pr", 0.1163, 0.8767, 0.5873], ["O", 0.526, 0.9162, 0.9579], ["O", 0.4551, 0.6626, 0.7219], ["Al", 0.8017, 0.5785, 0.6187], ["Al", 0.0353, 0.1459, 0.9555], ["Al", 0.2914, 0.4503, 0.0107], ["O", 0.3194, 0.6524, 0.2392], ["O", 0.2355, 0.9046, 0.2599], ["O", 0.747, 0.5746, 0.3685], ["O", 0.5824, 0.2809, 0.1621], ["O", 0.8586, 0.914, 0.1465], ["O", 0.572, 0.2405, 0.5968], ["Al", 0.8535, 0.4638, 0.3788], ["Al", 0.6203, 0.2808, 0.7357], ["Al", 0.3562, 0.69, 0.6059], ["Al", 0.2879, 0.1793, 0.9196], ["O", 0.6552, 0.5712, 0.6275], ["O", 0.1855, 0.5513, 0.4015], ["O", 0.2348, 0.2875, 0.4605], ["Pr", 0.4471, 0.7101, 0.9323], ["O", 0.0498, 0.2599, 0.3388], ["O", 0.9669, 0.2816, 0.6916], ["O", 0.8018, 0.7195, 0.5542], ["O", 0.267, 0.2943, 0.0425], ["O", 0.4976, 0.1831, 0.3696], ["O", 0.1893, 0.5445, 0.077], ["O", 0.3245, 0.8403, 0.5673], ["Al", 0.3768, 0.4049, 0.7699], ["Al", 0.179, 0.157, 0.404], ["Al", 0.4294, 0.609, 0.3361], ["Al", 0.1997, 0.6303, 0.8074], ["O", 0.1571, 0.8036, 0.0591], ["O", 0.0831, 0.0844, 0.4914], ["O", 0.3935, 0.8329, 0.099], ["O", 0.3292, 0.2663, 0.8016], ["O", 0.9844, 0.5019, 0.3354], ["O", 0.6627, 0.0627, 0.2574], ["O", 0.7376, 0.3479, 0.9918], ["Al", 0.844, 0.8114, 0.4439], ["Al", 0.204, 0.5534, 0.2393], ["O", 0.0744, 0.6459, 0.8973], ["O", 0.3029, 0.5096, 0.8659], ["Al", 0.4019, 0.9849, 0.0282], ["Pr", 0.4212, 0.3477, 0.4787], ["Al", 0.5725, 0.56, 0.7444], ["Al", 0.6721, 0.6086, 0.2459], ["Pr", 0.5791, 0.872, 0.2136], ["Pr", 0.6043, 0.7446, 0.5094], ["O", 0.8215, 0.1939, 0.124], ["O", 0.2249, 0.1346, 0.2512]]}, "run_times": ["r²SCAN and HSE06 on the channel's crystal in our DFT code (8 atoms): 26 s on 16 vCPUs (Intel Xeon).", "melt and quench of the insulator on the channel with PET-MAD, 10 runs (229 atoms): 848 to 2,642 s each on 16 vCPUs (AMD EPYC).", "r²SCAN relaxation of the stack in our DFT code, 10 runs (229 atoms): 116 to 246 s each on 16 vCPUs (AMD EPYC, Intel Xeon).", "melt, quench and vibrations of the glass with PET-MAD, on its energy's gradient, 6 runs (115 atoms): 2,402 to 2,588 s each on 4 vCPUs (Intel Xeon).", "r²SCAN relaxation of the glass in our DFT code, 6 runs (115 atoms): 101 to 586 s each on 16 vCPUs (AMD EPYC, Intel Xeon).", "levels of the glass in our DFT code, once with HSE06 and twice with dielectric-dependent PBE0, 6 runs (115 atoms): 175 to 391 s each on 16 vCPUs (AMD EPYC, Intel Xeon)."]}